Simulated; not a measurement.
{"formula": "Os2O3F7", "space_group": "P2_1/c", "property": "orbital make-up of the electronic states", "method": {"name": "r²SCAN+rVV10, with Löwdin's projections of the states", "program": "our DFT code", "known_error": "In our tests on 61 crystals, our DFT code and VASP agreed within 0.05 eV on a centre and 1 point on a share nine times in ten, but another choice of orbitals often changes a share by 10 to 60% of itself, and typically moves a centre by 0.1 eV, or by 0.3 for an early metal's d and 0.7 for a metal's p."}, "notes": ["Our DFT code projects the states on free atoms' orbitals, made orthogonal by Löwdin's method, and our own script averages over energy, so counts and shares are approximate.", "A shell's centre is the mean energy of the middle 80% of its filled states, over all its element's atoms, and its marks are the means around their 10% and 90% points. Its count includes its share of the bonds, so a formally empty shell has one too.", "What a shell has below the lowest energy that is counted, as in the 2s bands of N, O and F, is left out, so its count can be short.", "Energies are from the valence-band top, and states are counted down to −12 eV. A shell may have gaps between its marks, so its centre is a mean and needn't be a level. Weight in a distant band can pull a mark far out, and the centre too.", "The shares of the highest filled and the lowest empty state are means over any states that are degenerate with them. Those within 0.3 eV can differ, since a flatter band nearby can outweigh that state.", "The rest of the states lies in shells that aren't named, such as most elements' outer s, or in no orbital, as between the atoms. Most metals' empty p shells aren't projected on, so their neighbours' counts and shares take in part of that weight.", "These states are calculated without spin–orbit coupling, which would split Os 5d.", "The remaining notes are on the crystal's structure and ground state.", "Without a U, the gap in r²SCAN+rVV10 of a compound with moments on an open d shell can be several times too narrow.", "With spin–orbit coupling a gap in r²SCAN+rVV10 is usually too narrow, so it needn't be nearer the real one than the gap without.", "The magnetic orders were compared without spin–orbit coupling, which is strong on Os, and can change which is lowest.", "r²SCAN+rVV10 can choose the wrong magnetic order, or give one to a crystal that really has none."], "caution": "The crystal's structure or ground state is in some doubt; see the notes after the results.", "values": {"filled_shells": {"Os 5d": {"electrons_per_atom": 4.8, "centre_eV": -5.93, "lower_mark_eV": -7.7, "upper_mark_eV": -0.4}, "O 2p": {"electrons_per_atom": 4.4, "centre_eV": -3.96, "lower_mark_eV": -7.2, "upper_mark_eV": -2.2}, "F 2p": {"electrons_per_atom": 5.5, "centre_eV": -4.28, "lower_mark_eV": -7.0, "upper_mark_eV": -2.5}}, "shares_within_0.3_eV_of_the_valence_band_top_percent": {"Os 5d": 52, "F 2p": 46, "O 2p": 1, "the rest": 2}, "shares_within_0.3_eV_of_the_conduction_band_bottom_percent": {"O 2p": 46, "Os 5d": 44, "F 2p": 7, "the rest": 3}, "shares_of_the_highest_filled_state_percent": {"Os 5d": 51, "F 2p": 48, "the rest": 1}, "shares_of_the_lowest_empty_state_percent": {"Os 5d": 47, "O 2p": 43, "F 2p": 7, "the rest": 3}, "other_spins_edge_below_the_valence_band_top_eV": 0.02, "other_spins_edge_above_the_conduction_band_bottom_eV": 0.05, "top_and_bottom_have_opposite_spins": true}, "structure": {"cell": {"a": 5.348, "b": 9.771, "c": 12.049, "beta": 99.06}, "sites": [["Os", "4e", 0.0048, 0.2475, 0.0001], ["Os", "4e", 0.3542, 0.509, 0.2216], ["O", "4e", 0.4047, 0.0771, 0.8434], ["O", "4e", 0.4561, 0.5708, 0.8566], ["O", "4e", 0.4975, 0.6601, 0.2514], ["F", "4e", 0.023, 0.563, 0.2299], ["F", "4e", 0.0941, 0.6678, 0.6394], ["F", "4e", 0.0959, 0.1596, 0.6452], ["F", "4e", 0.1996, 0.5911, 0.053], ["F", "4e", 0.1946, 0.0972, 0.0543], ["F", "4e", 0.2765, 0.6752, 0.4463], ["F", "4e", 0.2833, 0.1722, 0.4501]], "relaxed_in": "r²SCAN+rVV10", "starting_structure": "a measured one from the Crystallography Open Database"}, "ground_state": {"method": "r²SCAN+rVV10", "program": "our DFT code", "energy_above_hull_meV_per_atom": 7, "magnetic_order": "ferrimagnetic", "kind_of_order_is_decided_in_this_method": false}, "notes_on_the_results": {"notes": ["The remaining notes are on the crystal's structure and ground state.", "The magnetic order is undecided, since the lowest states are too close to rank with confidence.", "The gap depends on the order: in r²SCAN+rVV10 and on the same k-points, another state, with opposed spins and no net moment, has a gap that is 0.11 eV wider.", "The ground state's band edges weren't searched for again with spin–orbit coupling, so its gap with that may be too wide."]}, "run_times": {"this_property": ["Our DFT code, r²SCAN+rVV10 single point with density of states (48 atoms, 45 k-points, 330-point k-mesh for the density of states, spin-polarised): 8.1 min on 16 vCPUs (AMD EPYC)."]}}